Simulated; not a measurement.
{"formula": "Sr3InGa", "space_group": "C2/m", "property": "Bader charges", "method": {"name": "r²SCAN, with Bader's analysis of the density", "program": "our DFT code", "known_error": "In our tests on over 100 crystals, our DFT code's and VASP's mean charges of an element differed by 0.01 e in the median, and by about 0.3 e at most, in perchlorates, where our DFT code's match a calculation with all the electrons."}, "notes": ["Sites are numbered by element in the order of the structure's list, and are given only where an element's atoms differ by 0.05 e or more.", "A Bader charge is not an oxidation state: in a salt it's usually smaller, and in an alloy it also counts how the atoms share the space.", "Our own script averages the atoms' charges, and gives any maximum of the density on a bond between two like atoms of a non-metal or metalloid to those atoms.", "Electrons between the atoms, as in an electride, count as an atom's unless the density has a maximum there."], "values": {"mean_charges_e": {"Sr": 1.19, "In": -1.94, "Ga": -1.63}, "charges_of_unlike_sites_e": {"Sr1": 1.23, "Sr2": 1.28, "Sr3": 1.06}, "mean_basin_volumes_Å3": {"Sr": 26.9, "In": 61.5, "Ga": 45.1}}, "structure": {"cell": {"a": 17.429, "b": 4.498, "c": 9.568, "beta": 92.24}, "sites": [["Sr", "4i", 0.0577, 0, 0.1906], ["Sr", "4i", 0.236, 0, 0.8116], ["Sr", "4i", 0.3942, 0, 0.4357], ["In", "4i", 0.4103, 0, 0.0746], ["Ga", "4i", 0.2154, 0, 0.439]], "relaxed_in": "r²SCAN", "starting_structure": "a calculated one from the Alexandria database"}, "ground_state": {"method": "r²SCAN", "program": "our DFT code", "energy_above_hull_meV_per_atom": 69, "magnetic_order": "none"}, "run_times": {"this_property": ["Our DFT code, r²SCAN single point with Bader charges (10 atoms, 270 k-points): 24 s on 16 vCPUs (Intel Xeon)."]}}